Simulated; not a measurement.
{"formula": "SmBiW2O9", "space_group": "Pnma", "property": "relaxed structure and ground state", "method": {"name": "optB88-vdW", "program": "VASP 6.6.1", "in_general": "The crystal is relaxed with density functional theory in VASP, a plane-wave PAW code, using optB88-vdW, a nonlocal van der Waals functional, with spin. DFT starts from a learned potential's guess (PET-MAD or PET-OMat) where that lies near the starting structure, and from the starting structure too where the guess goes far. A few collinear magnetic orders are tried wherever a moment survives, and the relaxation keeps the starting symmetry unless such an order lowers it. All this is at 0 K, for perfectly ordered crystals, without zero-point energy, spin–orbit coupling or a Hubbard U. VASP gives the energies, forces and stresses, and our own optimiser moves the atoms and the cell, with the stress corrected for the finite cutoff.", "caveats": ["Sm's empty 4f level may really lie below the conduction band, and narrow the gap.", "Holding 4f in the core can leave false steps in formation energy against La and Lu, which keep it in the valence. We haven't measured them in optB88-vdW. A frozen 4f shell overstates the lanthanides' contraction. In our r²SCAN tests against measured cells, insulators' volumes were typically 2% too large with Pr or Nd and 1 to 2% too small with Dy to Tm, against 0.5% too large with Y, La or Lu.", "Spin–orbit coupling, which is left out, may narrow this gap. In our tests on 266 insulators with bismuth, pooled over methods from PBE and r²SCAN to hybrids and G₀W₀, it took 0.45 eV off the gap in the median, and up to 1.7.", "Our PAW files hold the 4f electrons of Sm in the core, as those of a trivalent ion, so its 4f moments and levels are left out unless a method treats that shell by name."]}, "notes": ["Sm is calculated as trivalent, with its 4f electrons held in the core, so their moment and levels are left out."], "values": {"volume_Å3_per_atom": 14.34, "density_g_per_cm3": 7.76, "formation_energy_eV_per_atom": -2.55, "band_gap_eV": 2.9, "least_direct_gap_eV": 3.13, "magnetic_order_without_4f_moments": "none"}, "structure": {"cell": {"a": 32.665, "b": 5.709, "c": 3.999}, "sites": [["Sm", "4c", 0.1669, 0.25, 0.2357], ["Bi", "4c", 0.0274, 0.25, 0.787], ["W", "4c", 0.2937, 0.25, 0.2983], ["W", "4c", 0.4218, 0.25, 0.796], ["O", "4c", 0.2398, 0.25, 0.2273], ["O", "4c", 0.2976, 0.25, 0.7476], ["O", "4c", 0.4276, 0.25, 0.2467], ["O", "8d", 0.0287, 0.5209, 0.2396], ["O", "8d", 0.1117, 0.5032, 0.2371], ["O", "8d", 0.1788, 0.0241, 0.7323]], "relaxed_in": "optB88-vdW", "starting_structure": "a measured one from the Crystallography Open Database", "before_relaxation": {"space_group": "Pnma", "cell": {"a": 32.38, "b": 5.664, "c": 3.996}, "sites": [["Sm", "4c", 0.1665, 0.25, 0.236], ["Bi", "4c", 0.0275, 0.25, 0.7956], ["W", "4c", 0.294, 0.25, 0.3001], ["W", "4c", 0.4223, 0.25, 0.7982], ["O", "4c", 0.241, 0.25, 0.225], ["O", "4c", 0.2981, 0.25, 0.74], ["O", "4c", 0.4281, 0.25, 0.238], ["O", "8d", 0.028, 0.5203, 0.2371], ["O", "8d", 0.111, 0.5039, 0.24], ["O", "8d", 0.1787, 0.024, 0.733]]}}, "measured": ["Measured at an unlisted temperature: a = 32.380 Å, b = 5.664 Å and c = 3.996 Å (Li et al., Dalton Transactions, 2011; COD 7016237). The relaxed volume is 1.8% larger. In the measured cell, the relaxed fractional coordinates put every atom within 0.04 Å of its measured place."], "notes_on_the_results": {"notes": ["Relaxed SmBiW₂O₉: space group Pnma, 52 atoms in the primitive cell, 14.34 Å³ per atom, 7.76 g/cm³", "Neighbours: Sm has 7 O at 2.31 to 2.42 Å [2 more O at 3.08 Å]. Bi has 6 O (2 at 2.25, 2 at 2.38 and 2 at 2.68 Å) [2 more O at 3.22 Å]. W1 has 5 O (4 at 1.78 to 1.82 and 1 at 2.21 Å) [WO₅ trigonal bipyramid]. W2 has 6 O (3 at 1.80 to 1.81 and 3 at 2.09 to 2.20 Å) [WO₆ octahedron, uneven bonds, angles 77 to 103°]. O1 and O5 have 1 W at 1.78 to 1.80 Å and 1 Sm at 2.31 to 2.38 Å. O2 and O3 have 2 W (1 at 1.80 to 1.81 and 1 at 2.20 to 2.21 Å) (169 to 173° apart). O4 has 1 W at 2.09 Å and 3 Bi (1 at 2.25, 1 at 2.38 and 1 at 2.68 Å). O6 has 1 W at 1.82 Å and 2 Sm at 2.40 and 2.42 Å. The shortest Bi–W distance is 3.46 Å, Sm–W 3.59 Å, Bi–Bi 3.77 Å, Sm–Sm 4.00 Å and W–W 4.00 Å.", "DFT ends in this structure both from the starting structure and from a learned potential's guess.", "Formation energy: −2.550 eV per atom, from rhombohedral Sm (space group R-3m), rhombohedral Bi (space group R-3m), bcc W (space group Im-3m) and O₂ molecules.", "Holding 4f in the core can leave false steps in formation energy against La and Lu, which keep it in the valence. We haven't measured them in optB88-vdW. A frozen 4f shell overstates the lanthanides' contraction. In our r²SCAN tests against measured cells, insulators' volumes were typically 2% too large with Pr or Nd and 1 to 2% too small with Dy to Tm, against 0.5% too large with Y, La or Lu. Sm's empty 4f level may really lie below the conduction band, and narrow the gap.", "Magnetism: no moments survive from a start with parallel spins. Sm's 4f moment is left out, since its 4f electrons are held in the core.", "Band gap (optB88-vdW): 2.90 eV, indirect, from a point near k = (0.17, 0.39, 0.47) to Γ. The least direct gap is 3.13 eV, at a point near k = (0, 0, 0.44). Spin–orbit coupling, which is left out, may narrow this gap. In our tests on 266 insulators with bismuth, pooled over methods from PBE and r²SCAN to hybrids and G₀W₀, it took 0.45 eV off the gap in the median, and up to 1.7. Here k is in the reciprocal axes of the conventional cell."]}, "run_times": {"this_calculation": ["The learned potential PET-OMat, first guess at the structure, which DFT may not use (52 atoms): 18 s on 4 vCPUs (AMD EPYC).", "VASP, optB88-vdW single point, 3 runs (52 atoms): from 15 min (18 k-points, spin-polarised, light settings) to 59 min (36 k-points) on 32 vCPUs, summing to 1.9 h.", "The learned potential PET-OMat, finite-difference Hessian to precondition DFT's relaxation, 2 runs (52 atoms): 19 to 22 s each on 4 vCPUs (AMD EPYC).", "VASP, optB88-vdW relaxation, 2 runs (52 atoms): 36 min (12 k-points, 5 steps) and 42 min (18 k-points, 6 steps) on 32 vCPUs.", "VASP, optB88-vdW single point with band energies (52 atoms, 20 k-points, bands at 105 k-points): 61 min on 32 vCPUs (Intel Xeon).", "Together these used 135 vCPU-hours."]}}